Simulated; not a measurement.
{"material": "amorphous SiO₂/largely crystalline HfO₂ with an oxide layer of 75% Pm and 25% Lu", "family": "dipole layers between amorphous silica and largely crystalline hafnia", "design": {"dopant": "Pm", "codopant": "Lu", "share": 25}, "added_cations_1e14_per_cm2": {"Lu": 1.81, "Pm": 5.44}, "method": "Learned potentials made this structure. NEP89 quenched the two films, and PET-MAD relaxed them, and then, with every mass set to 25 u, melted the middle of the stack at 5000 K, held it at 3200 K for 4.5 ps, cooled it to 1400 K in 9 ps and then to 100 K, and relaxed it. r²SCAN in our DFT code at 500 eV (PAW, Γ point, dipole correction) then relaxed it for up to 12 steps, towards 0.12 eV/Å. Atoms tagged 0 stayed where the potentials put them, and those tagged 2 moved as one body. The undoped stacks' and crystalline oxides' values were calculated beforehand in our DFT code, with the same PAW files. A threshold shift is the vacuum step of a blank, which is the same stack with a layer of HfO₂, less this stack's. The learned potential is poor for open 4f shells, so it melted La in place of Pm, and only the DFT relaxation tells the two apart. There Pm is trivalent, with its 4f electrons held in the core, so their levels are left out of the gap.", "check_against_measurements": "This method missed its check: for six elements, differences between mean shifts were 0.32 V off, where 0.25 was allowed and predicting no change gives 0.44. That supports a large change's direction, and not its size. The other quantities are unchecked. No measured shift was compared for Lu. No measured shift was compared for Pm.", "limits": "There is no silicon channel, gate metal or fixed charge, and the layer was put at the interface by hand. The potentials have no explicit long-range electrostatics. PET-MAD's energies favour large dipoles more than r²SCAN's do, so it probably exaggerates differences between layers. The slab's free faces can set its gap. The melt's height is fixed by an assumed volume for each oxide, which the added thickness mostly repeats.", "note": "This is one small glass. Its step scatters from glass to glass by 0.6 to 1.2 V, depending on the layer, so only the mean of many is a prediction. A state's shares are as our DFT code divides it among the atoms, and another division would give other shares.", "caution": "Some of these results are doubtful; see the notes after them.", "zero_of_the_shifts": "The blank only adds HfO₂ to HfO₂, which should shift nothing, yet its vacuum step lies 0.26 ± 0.05 V from that of the stack with no layer, for an unknown cause. So the zero of these shifts is unsure by about that much, and those from the blank were mostly more negative than the measured ones.", "threshold_shift_of_all_cells_V": {"mean": -0.465, "standard_error": 0.071, "cells": 128, "mean_from_the_stack_with_no_layer": -0.201}, "r2SCAN": {"vacuum_step_hafnia_less_silica_eV": -1.637, "slab_gap_eV": 3.976, "highest_filled_state_shares": {"O": 0.95, "Si": 0.03, "Hf": 0.0, "Lu": 0.0, "Pm": 0.01}, "lowest_empty_state_shares": {"O": 0.39, "Si": 0.0, "Hf": 0.61, "Lu": 0.0, "Pm": 0.0}, "threshold_shift_V": 0.863, "largest_force_left_eV_per_angstrom": 0.396, "dopants": {"Lu": {"effective_coordination_number": 5.79, "oxygen_bond_angstrom": 2.239, "share_of_its_oxygens_on_Si": 0.17, "share_of_its_oxygens_on_Hf": 0.83}, "Pm": {"effective_coordination_number": 4.86, "oxygen_bond_angstrom": 2.352, "share_of_its_oxygens_on_Si": 0.48, "share_of_its_oxygens_on_Hf": 0.52}}, "Si_O_Si_bridges": 43, "oxygens_on_one_Si": 10, "O_O_bonds": 0}, "structure_from_the_learned_potentials": {"cell_angstrom": [10.5, 10.5, 29.0], "elements": "O O O O O O Si O O O O Si O Si O O O O O O Si Si O O O Si O O Si Si O O Si O O O Si Si O O O Si O Si O Si O O O O O Si Si Si O O Si Si O Si O Si O Si O O O Si O O O Si O O O Hf O O O Hf Hf Hf O O O Hf Hf O O O O O O O O O O O Hf O O Hf O Hf O Hf O O Hf Hf O O Hf O O Hf Hf Hf O O O O O Hf Hf Hf O O O O O O Hf O O O Hf Hf O O Hf Hf O O Lu O O O Pm O O O O Pm O O Pm O Lu O Pm Pm Pm O", "tags": "10001101011011010100010001101011110100110100101110011000110110110010001012112222121121221212222111111221211221212112211222212111121221121112221211111111111111111111", "positions_angstrom": [[7.424, 3.505, 11.783], [0.661, 9.747, 8.105], [6.392, 0.08, 5.84], [7.056, 6.276, 7.73], [7.45, 8.81, 10.684], [6.619, 4.212, 9.442], [3.548, 4.322, 8.352], [10.139, 2.645, 11.595], [1.014, 5.761, 5.482], [2.179, 8.881, 10.27], [9.33, 10.459, 11.232], [2.032, 4.522, 5.781], [3.867, 7.305, 11.495], [6.188, 8.681, 9.692], [0.21, 8.219, 5.987], [8.317, 2.224, 9.427], [8.786, 9.761, 6.83], [3.755, 5.364, 9.585], [6.623, 9.384, 8.255], [3.448, 2.837, 9.0], [7.683, 5.137, 8.661], [3.566, 8.893, 11.18], [4.848, 4.446, 7.383], [6.923, 8.059, 5.905], [3.56, 4.6, 5.13], [10.316, 5.916, 9.401], [5.777, 7.083, 9.755], [0.083, 6.417, 7.894], [1.633, 10.087, 9.363], [8.781, 2.547, 7.855], [7.757, 9.832, 13.174], [2.1, 3.485, 11.776], [1.146, 1.1, 14.361], [0.26, 2.277, 15.07], [0.452, 0.403, 5.727], [1.036, 0.817, 10.262], [10.4, 6.648, 6.284], [6.131, 1.59, 6.408], [0.486, 4.492, 9.841], [9.328, 7.889, 12.323], [1.228, 3.154, 5.332], [0.63, 3.969, 11.403], [7.602, 1.926, 6.967], [0.953, 1.858, 6.293], [0.367, 7.016, 10.426], [5.069, 4.354, 5.776], [8.718, 5.834, 9.681], [4.872, 9.403, 10.298], [5.243, 3.059, 13.315], [2.431, 1.623, 6.903], [10.278, 2.245, 7.348], [10.474, 1.059, 11.468], [7.016, 2.849, 10.306], [3.51, 1.493, 8.095], [5.62, 2.829, 5.456], [5.017, 1.381, 7.561], [8.457, 9.22, 11.865], [6.25, 4.197, 12.701], [8.871, 6.285, 5.797], [4.709, 6.201, 10.628], [3.41, 9.918, 12.401], [7.275, 6.494, 6.139], [7.662, 3.884, 20.067], [0.129, 6.915, 12.028], [2.263, 4.556, 7.393], [8.531, 4.134, 7.723], [5.74, 1.939, 10.572], [10.399, 9.663, 6.66], [6.222, 5.468, 5.384], [3.064, 0.186, 8.904], [10.47, 5.24, 12.333], [7.186, 9.444, 6.72], [6.902, 4.982, 13.977], [4.053, 10.212, 23.858], [0.814, 4.509, 16.533], [9.367, 7.988, 19.77], [9.289, 2.565, 21.857], [7.549, 7.772, 23.813], [7.555, 10.214, 23.861], [5.8, 3.813, 23.441], [5.893, 2.76, 19.782], [7.552, 1.154, 22.336], [4.462, 5.013, 16.26], [7.492, 1.37, 20.227], [4.051, 2.519, 23.808], [0.53, 0.006, 18.43], [4.055, 6.399, 22.335], [9.302, 0.035, 22.047], [2.176, 6.617, 18.102], [4.05, 4.962, 23.866], [5.499, 4.58, 19.008], [2.295, 2.559, 21.856], [0.556, 4.959, 23.87], [9.297, 7.813, 21.855], [5.804, 0.036, 22.044], [4.041, 7.008, 20.016], [0.531, 3.788, 19.872], [9.691, 8.992, 17.746], [2.188, 2.526, 19.702], [7.544, 6.6, 20.159], [9.387, 6.482, 18.377], [5.805, 9.064, 23.433], [5.798, 2.562, 21.853], [9.118, 7.414, 16.52], [7.55, 4.964, 23.87], [9.256, 2.629, 19.647], [7.695, 8.326, 15.581], [0.546, 2.517, 23.811], [9.299, 3.814, 23.445], [4.05, 5.623, 18.069], [5.804, 5.283, 22.051], [0.496, 9.168, 19.988], [7.552, 6.402, 22.341], [2.737, 4.066, 18.472], [0.068, 7.044, 15.384], [2.306, 9.061, 23.433], [0.556, 6.396, 22.338], [5.936, 7.98, 19.694], [7.89, 2.328, 15.193], [2.311, 7.808, 21.849], [7.545, 2.521, 23.813], [4.059, 7.77, 23.806], [9.304, 5.287, 22.058], [2.173, 7.937, 19.648], [4.052, 1.15, 22.333], [0.593, 5.134, 18.381], [2.421, 9.471, 18.268], [1.568, 1.685, 17.948], [0.547, 1.256, 20.192], [0.561, 7.767, 23.805], [7.844, 5.7, 16.473], [2.304, 5.281, 22.048], [9.303, 9.066, 23.438], [5.892, 6.881, 17.984], [0.619, 6.621, 20.185], [0.554, 10.208, 23.864], [7.554, 5.253, 18.571], [4.371, 10.062, 17.046], [4.054, 1.793, 20.122], [2.3, 0.033, 22.044], [0.551, 1.149, 22.338], [2.302, 3.813, 23.441], [5.282, 9.651, 18.81], [5.805, 7.812, 21.849], [2.165, 2.853, 16.295], [3.894, 1.444, 16.681], [0.648, 0.645, 12.891], [6.262, 0.089, 16.381], [1.938, 8.281, 14.747], [5.371, 5.242, 11.768], [6.412, 2.211, 17.989], [9.286, 1.113, 18.207], [9.185, 4.002, 18.108], [5.688, 2.623, 15.703], [7.688, 9.074, 19.665], [2.626, 1.736, 14.374], [5.988, 6.797, 15.319], [4.106, 8.485, 15.857], [7.293, 0.263, 18.343], [0.838, 10.287, 15.314], [3.761, 1.844, 11.87], [8.457, 0.109, 15.071], [9.273, 4.115, 15.022], [1.374, 7.45, 12.851]]}, "structure_after_r2SCAN": {"cell_angstrom": [10.5, 10.5, 29.0], "elements": "O O O O O O Si O O O O Si O Si O O O O O O Si Si O O O Si O O Si Si O O Si O O O Si Si O O O Si O Si O Si O O O O O Si Si Si O O Si Si O Si O Si O Si O O O Si O O O Si O O O Hf O O O Hf Hf Hf O O O Hf Hf O O O O O O O O O O O Hf O O Hf O Hf O Hf O O Hf Hf O O Hf O O Hf Hf Hf O O O O O Hf Hf Hf O O O O O O Hf O O O Hf Hf O O Hf Hf O O Lu O O O Pm O O O O Pm O O Pm O Lu O Pm Pm Pm O", "tags": "10001101011011010100010001101011110100110100101110011000110110110010001012112222121121221212222111111221211221212112211222212111121221121112221211111111111111111111", "positions_angstrom": [[7.44, 3.485, 11.703], [0.661, 9.747, 8.105], [6.392, 0.08, 5.84], [7.056, 6.276, 7.73], [7.552, 8.591, 10.501], [6.606, 4.186, 9.389], [3.548, 4.322, 8.352], [10.205, 2.566, 11.559], [1.014, 5.761, 5.482], [2.268, 8.75, 10.115], [9.433, 10.333, 11.058], [2.032, 4.522, 5.781], [3.924, 7.29, 11.501], [6.208, 8.617, 9.634], [0.21, 8.219, 5.987], [8.322, 2.199, 9.415], [8.786, 9.761, 6.83], [3.675, 5.382, 9.566], [6.623, 9.384, 8.255], [3.448, 2.837, 9.0], [7.683, 5.137, 8.661], [3.6, 8.838, 11.082], [4.848, 4.446, 7.383], [6.923, 8.059, 5.905], [3.56, 4.6, 5.13], [10.319, 5.882, 9.393], [5.7, 7.06, 9.646], [0.083, 6.417, 7.894], [1.664, 10.03, 9.353], [8.781, 2.547, 7.855], [7.577, 9.88, 12.754], [2.144, 3.436, 11.768], [1.213, 1.213, 14.286], [0.664, 2.606, 14.82], [0.452, 0.403, 5.727], [1.189, 0.693, 10.419], [10.4, 6.648, 6.284], [6.131, 1.59, 6.408], [0.491, 4.461, 9.849], [9.368, 7.864, 12.3], [1.228, 3.154, 5.332], [0.675, 3.922, 11.397], [7.602, 1.926, 6.967], [0.953, 1.858, 6.293], [0.38, 6.981, 10.409], [5.069, 4.354, 5.776], [8.723, 5.801, 9.692], [4.944, 9.381, 10.306], [5.258, 3.098, 13.229], [2.431, 1.623, 6.903], [10.278, 2.245, 7.348], [10.486, 0.969, 11.468], [7.004, 2.824, 10.25], [3.51, 1.493, 8.095], [5.62, 2.829, 5.456], [5.017, 1.381, 7.561], [8.488, 9.13, 11.676], [6.271, 4.225, 12.574], [8.871, 6.285, 5.797], [4.68, 6.189, 10.561], [3.339, 9.846, 12.306], [7.275, 6.494, 6.139], [8.115, 4.218, 19.561], [0.208, 6.909, 12.016], [2.263, 4.556, 7.393], [8.531, 4.134, 7.723], [5.723, 1.925, 10.528], [10.399, 9.663, 6.66], [6.222, 5.468, 5.384], [3.064, 0.186, 8.904], [10.546, 5.21, 12.367], [7.186, 9.444, 6.72], [6.913, 5.068, 13.806], [4.495, 10.592, 23.355], [1.28, 4.858, 16.059], [9.746, 8.379, 19.27], [9.732, 2.945, 21.353], [7.991, 8.152, 23.309], [7.997, 10.595, 23.358], [6.242, 4.193, 22.937], [6.356, 3.05, 19.28], [7.994, 1.534, 21.832], [4.824, 5.28, 15.845], [7.967, 1.703, 19.738], [4.493, 2.899, 23.304], [0.93, 0.369, 17.644], [4.498, 6.779, 21.832], [9.744, 0.415, 21.544], [2.627, 6.99, 17.633], [4.492, 5.342, 23.363], [5.959, 4.852, 18.455], [2.738, 2.939, 21.352], [0.998, 5.339, 23.367], [9.739, 8.193, 21.352], [6.246, 0.416, 21.54], [4.473, 7.343, 19.541], [0.957, 4.157, 19.342], [9.636, 9.441, 17.298], [2.606, 2.843, 19.191], [7.955, 6.943, 19.665], [9.805, 6.844, 17.91], [6.247, 9.444, 22.93], [6.24, 2.942, 21.349], [9.448, 7.783, 16.083], [7.992, 5.344, 23.367], [9.726, 2.977, 19.137], [8.004, 8.549, 15.049], [0.988, 2.897, 23.308], [9.741, 4.194, 22.942], [4.462, 5.94, 17.641], [6.246, 5.663, 21.548], [0.891, 9.528, 19.226], [7.994, 6.782, 21.837], [3.164, 4.442, 18.056], [0.624, 7.667, 15.281], [2.748, 9.441, 22.93], [0.998, 6.776, 21.835], [6.347, 8.322, 19.211], [8.271, 2.573, 14.775], [2.754, 8.188, 21.345], [7.987, 2.901, 23.31], [4.501, 8.15, 23.303], [9.746, 5.667, 21.555], [2.597, 8.334, 19.125], [4.494, 1.53, 21.83], [1.046, 5.522, 17.876], [2.929, 9.854, 17.728], [2.031, 2.06, 17.4], [0.993, 1.626, 19.687], [1.003, 8.147, 23.302], [8.252, 5.99, 16.0], [2.746, 5.661, 21.545], [9.745, 9.446, 22.935], [6.322, 7.192, 17.483], [1.05, 7.028, 19.703], [0.996, 10.588, 23.361], [7.976, 5.59, 18.1], [4.783, 10.413, 16.529], [4.49, 2.132, 19.634], [2.742, 0.413, 21.541], [0.993, 1.529, 21.834], [2.744, 4.193, 22.938], [5.73, 9.956, 18.273], [6.247, 8.192, 21.345], [2.658, 3.205, 15.724], [4.365, 1.833, 16.115], [0.341, 0.559, 13.049], [6.684, 0.364, 15.913], [2.352, 8.744, 14.284], [5.382, 5.215, 11.633], [6.896, 2.446, 17.528], [9.757, 1.526, 17.697], [9.608, 4.347, 17.547], [6.183, 3.075, 15.449], [8.045, 9.439, 19.396], [2.753, 1.501, 13.988], [6.32, 7.046, 14.973], [4.497, 8.81, 15.332], [7.839, 0.491, 17.872], [1.024, 10.57, 15.46], [3.825, 1.85, 11.828], [8.454, 0.302, 14.492], [9.636, 4.296, 14.896], [1.48, 7.478, 12.747]]}, "notes_on_the_results": {"known_limit": "Where our DFT code holds a lanthanide's 4f shell in the core, it uses pslibrary's PAW files with an added f projector. That projector was set by agreement with VASP, so a repeat in VASP isn't wholly independent. "}, "run_times": ["melt and quench of 2 cells with the learned potential PET-MAD, 64 runs (164 atoms): 3,929 to 6,379 s each on 4 vCPUs (AMD EPYC).", "r²SCAN relaxation in our DFT code, 128 runs (164 atoms): 197 to 1,053 s each on 16 vCPUs (AMD EPYC, Intel Xeon).", "HSE06 single point in our DFT code, 4 runs (164 atoms): 778 to 956 s each on 16 vCPUs (AMD EPYC, Intel Xeon)."]}